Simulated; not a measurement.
{"material": "amorphous SiO₂/largely crystalline HfO₂ with an oxide layer of 50% Ag and 50% Mg", "family": "dipole layers between amorphous silica and largely crystalline hafnia", "design": {"dopant": "Mg", "codopant": "Ag", "share": 50}, "added_cations_1e14_per_cm2": {"Ag": 3.63, "Mg": 3.63}, "method": "Learned potentials made this structure. NEP89 quenched the two films, and PET-MAD relaxed them, and then, with every mass set to 25 u, melted the middle of the stack at 5000 K, held it at 3200 K for 4.5 ps, cooled it to 1400 K in 9 ps and then to 100 K, and relaxed it. r²SCAN at 500 eV (PAW, Γ point, dipole correction) then relaxed it for up to 12 steps, towards 0.12 eV/Å. Atoms tagged 0 stayed where the potentials put them, and those tagged 2 moved as one body. The undoped stacks' and crystalline oxides' values were calculated beforehand in the DFT code, with the same PAW files. A threshold shift is the vacuum step of a blank, which is the same stack with a layer of HfO₂, less this stack's.", "check_against_measurements": "This method missed its check: for six elements, differences between mean shifts were 0.32 V off, where 0.25 was allowed and predicting no change gives 0.44. That supports a large change's direction, and not its size. The other quantities are unchecked. No measured shift was compared for Ag.", "limits": "There is no silicon channel, gate metal or fixed charge, and the layer was put at the interface by hand. The potentials have no explicit long-range electrostatics. PET-MAD's energies favour large dipoles more than r²SCAN's do, so it probably exaggerates differences between layers. The slab's free faces can set its gap. The melt's height is fixed by an assumed volume for each oxide, which the added thickness mostly repeats.", "note": "This is one small glass. Its step scatters from glass to glass by 0.6 to 1.2 V, depending on the layer, so only the mean of many is a prediction. A state's shares are as the DFT code divides it among the atoms, and another division would give other shares.", "zero_of_the_shifts": "The blank only adds HfO₂ to HfO₂, which should shift nothing, yet its vacuum step lies 0.26 ± 0.05 V from that of the stack with no layer, for an unknown cause. So the zero of these shifts is unsure by about that much, and those from the blank were mostly more negative than the measured ones.", "threshold_shift_of_all_cells_V": {"mean": -0.776, "standard_error": 0.081, "cells": 123, "mean_from_the_stack_with_no_layer": -0.506}, "r2SCAN": {"vacuum_step_hafnia_less_silica_eV": -1.432, "slab_gap_eV": 2.09, "highest_filled_state_shares": {"O": 0.4, "Si": 0.01, "Hf": 0.03, "Mg": 0.0, "Ag": 0.55}, "lowest_empty_state_shares": {"O": 0.37, "Si": 0.02, "Hf": 0.02, "Mg": 0.01, "Ag": 0.57}, "threshold_shift_V": 0.342, "largest_force_left_eV_per_angstrom": 0.117, "dopants": {"Ag": {"effective_coordination_number": 3.18, "oxygen_bond_angstrom": 2.358, "share_of_its_oxygens_on_Si": 0.31, "share_of_its_oxygens_on_Hf": 0.85}, "Mg": {"effective_coordination_number": 3.99, "oxygen_bond_angstrom": 1.98, "share_of_its_oxygens_on_Si": 0.38, "share_of_its_oxygens_on_Hf": 0.75}}, "Si_O_Si_bridges": 44, "oxygens_on_one_Si": 8, "O_O_bonds": 0}, "structure_from_the_learned_potentials": {"cell_angstrom": [10.5, 10.5, 28.0], "elements": "O O O Si O O Si Si O O O O O O Si O O Si Si O O O Si O O Si Si Si Si O O O Si Si O O O O O O O O O Si O Si O O O O O O Si Si Si O Si O Si O Si O O Si O Si Si O O O O O O O Hf Hf O O O Hf O O O Hf O Hf Hf O O O O Hf O Hf O O Hf O Hf O Hf O O Hf O Hf O O O O O O Hf O O O O Hf Hf Hf O O O O O Hf O Hf O O O Hf Hf Hf O O Hf O Hf O O O O O Mg O Mg O Mg Ag Ag O Ag Mg O O Ag O", "tags": "01010100010011000111100111110000001010000111001100110011100000001111001121211112211112222111111121111222212212222111221122211112121121122122112111111111111111", "positions_angstrom": [[1.491, 1.993, 8.765], [2.082, 4.212, 10.035], [9.067, 2.102, 5.26], [5.934, 9.646, 10.932], [9.126, 8.83, 7.417], [1.048, 6.063, 11.432], [10.117, 4.784, 8.141], [3.852, 3.66, 6.428], [1.049, 8.034, 7.484], [5.416, 8.618, 9.757], [8.272, 7.332, 5.417], [5.706, 0.946, 7.987], [7.468, 2.193, 9.654], [0.256, 10.162, 8.846], [5.2, 6.271, 7.043], [8.322, 10.027, 5.222], [3.523, 3.583, 7.989], [1.051, 0.727, 9.726], [1.512, 4.451, 11.52], [0.352, 1.734, 13.591], [6.611, 8.948, 12.248], [2.605, 4.09, 5.516], [10.39, 8.672, 8.42], [2.407, 0.067, 10.303], [9.201, 6.67, 11.999], [10.153, 2.101, 12.182], [7.157, 2.141, 11.236], [10.121, 6.418, 10.676], [1.323, 4.971, 5.891], [8.034, 4.657, 5.613], [4.728, 7.453, 6.037], [4.507, 6.543, 8.49], [7.152, 0.854, 8.738], [3.943, 8.838, 6.333], [2.922, 7.953, 10.249], [4.949, 4.838, 6.339], [9.897, 5.112, 9.718], [9.481, 3.463, 7.437], [6.614, 1.457, 5.541], [8.233, 0.871, 7.519], [0.058, 4.29, 5.151], [7.229, 10.157, 9.85], [6.021, 3.216, 11.7], [4.095, 7.968, 9.128], [1.112, 4.947, 7.519], [1.286, 8.006, 5.871], [0.062, 1.073, 10.969], [3.849, 2.345, 10.286], [4.82, 10.1, 5.906], [6.773, 6.34, 7.304], [0.16, 3.558, 11.705], [10.125, 7.774, 9.775], [9.26, 3.594, 5.82], [5.319, 1.043, 6.396], [2.756, 2.989, 9.252], [4.316, 9.502, 11.784], [4.701, 2.179, 11.657], [9.29, 6.03, 7.502], [9.034, 8.709, 5.793], [0.013, 8.662, 5.143], [8.076, 6.075, 6.42], [2.578, 8.879, 5.483], [1.52, 6.485, 5.394], [8.101, 0.973, 5.896], [5.898, 0.917, 11.384], [2.781, 9.288, 11.221], [9.303, 6.329, 13.681], [2.501, 6.767, 16.617], [3.565, 8.89, 7.912], [4.25, 2.17, 6.0], [3.966, 1.897, 12.996], [8.474, 2.007, 12.166], [6.794, 5.587, 22.15], [10.427, 5.29, 20.189], [4.082, 5.824, 22.25], [0.475, 7.522, 16.387], [4.911, 7.299, 18.136], [7.113, 8.782, 17.863], [2.522, 4.29, 12.698], [4.199, 1.921, 22.29], [8.106, 0.472, 22.292], [5.422, 6.895, 15.189], [9.116, 3.388, 18.164], [9.088, 9.282, 18.32], [6.314, 1.926, 16.313], [6.864, 7.514, 21.464], [1.3, 3.78, 20.681], [5.161, 7.537, 22.683], [10.38, 3.704, 22.269], [6.26, 9.422, 15.16], [8.048, 7.132, 14.279], [2.59, 3.124, 17.029], [3.414, 1.93, 15.669], [4.883, 0.566, 15.628], [8.221, 1.526, 19.946], [10.43, 5.534, 16.823], [9.457, 9.294, 22.085], [3.275, 9.811, 19.988], [3.548, 5.948, 18.509], [2.218, 7.116, 19.276], [10.454, 1.774, 18.099], [7.923, 8.272, 22.857], [8.209, 6.397, 20.319], [9.072, 5.324, 21.844], [5.589, 2.17, 20.857], [5.23, 9.182, 18.501], [2.613, 2.33, 21.208], [4.792, 5.611, 20.435], [7.666, 6.054, 17.141], [2.228, 5.236, 21.687], [2.877, 0.213, 22.449], [8.381, 9.228, 20.375], [6.284, 4.092, 20.702], [10.048, 7.519, 18.369], [3.442, 7.1, 13.662], [2.306, 4.213, 18.887], [10.156, 6.984, 22.33], [4.072, 9.151, 21.919], [3.558, 5.867, 15.282], [5.046, 8.49, 13.724], [4.53, 3.871, 22.764], [5.39, 0.232, 22.41], [7.917, 3.511, 21.748], [8.865, 0.724, 17.369], [9.125, 8.611, 16.267], [9.154, 5.522, 18.328], [6.632, 3.824, 18.835], [9.284, 2.016, 21.627], [2.194, 4.31, 15.254], [0.104, 0.566, 22.237], [1.643, 9.011, 12.299], [7.333, 2.072, 18.043], [6.726, 0.331, 20.784], [7.197, 7.682, 16.017], [2.079, 1.54, 18.288], [2.775, 7.564, 22.145], [1.586, 0.434, 20.716], [3.871, 9.877, 14.367], [1.192, 7.041, 20.938], [5.697, 8.985, 20.517], [0.251, 2.112, 20.149], [4.113, 10.121, 17.175], [0.734, 9.01, 21.053], [1.275, 9.311, 16.426], [1.674, 7.212, 12.942], [0.664, 2.692, 16.49], [2.246, 10.097, 17.889], [6.182, 0.546, 18.817], [0.145, 4.219, 15.375], [1.518, 10.183, 14.361], [8.866, 9.214, 12.09], [0.217, 7.071, 14.29], [6.415, 4.339, 16.312], [2.512, 2.746, 13.933], [0.324, 10.333, 18.916], [9.424, 4.793, 14.02], [9.333, 0.032, 14.948], [4.144, 4.649, 16.942]]}, "structure_after_r2SCAN": {"cell_angstrom": [10.5, 10.5, 28.0], "elements": "O O O Si O O Si Si O O O O O O Si O O Si Si O O O Si O O Si Si Si Si O O O Si Si O O O O O O O O O Si O Si O O O O O O Si Si Si O Si O Si O Si O O Si O Si Si O O O O O O O Hf Hf O O O Hf O O O Hf O Hf Hf O O O O Hf O Hf O O Hf O Hf O Hf O O Hf O Hf O O O O O O Hf O O O O Hf Hf Hf O O O O O Hf O Hf O O O Hf Hf Hf O O Hf O Hf O O O O O Mg O Mg O Mg Ag Ag O Ag Mg O O Ag O", "tags": "01010100010011000111100111110000001010000111001100110011100000001111001121211112211112222111111121111222212212222111221122211112121121122122112111111111111111", "positions_angstrom": [[1.491, 1.993, 8.765], [1.999, 4.243, 9.953], [9.067, 2.102, 5.26], [5.914, 9.705, 10.887], [9.126, 8.83, 7.417], [1.031, 6.097, 11.414], [10.117, 4.784, 8.141], [3.852, 3.66, 6.428], [1.049, 8.034, 7.484], [5.418, 8.627, 9.747], [8.272, 7.332, 5.417], [5.706, 0.946, 7.987], [7.441, 2.234, 9.598], [0.189, 10.176, 8.861], [5.2, 6.271, 7.043], [8.322, 10.027, 5.222], [3.523, 3.583, 7.989], [1.008, 0.75, 9.702], [1.525, 4.5, 11.462], [0.246, 1.799, 13.567], [6.528, 9.015, 12.217], [2.605, 4.09, 5.516], [10.39, 8.672, 8.42], [2.385, 0.084, 10.193], [9.144, 6.678, 11.937], [10.11, 2.196, 12.144], [7.124, 2.239, 11.174], [10.087, 6.421, 10.65], [1.323, 4.971, 5.891], [8.034, 4.657, 5.613], [4.728, 7.453, 6.037], [4.507, 6.543, 8.49], [7.152, 0.854, 8.738], [3.943, 8.838, 6.333], [2.925, 7.968, 10.239], [4.949, 4.838, 6.339], [9.868, 5.095, 9.716], [9.481, 3.463, 7.437], [6.614, 1.457, 5.541], [8.233, 0.871, 7.519], [0.058, 4.29, 5.151], [7.207, 10.197, 9.86], [6.001, 3.333, 11.629], [4.101, 7.969, 9.123], [1.112, 4.947, 7.519], [1.286, 8.006, 5.871], [0.079, 1.211, 10.936], [3.757, 2.392, 10.39], [4.82, 10.1, 5.906], [6.773, 6.34, 7.304], [0.159, 3.674, 11.79], [10.15, 7.751, 9.74], [9.26, 3.594, 5.82], [5.319, 1.043, 6.396], [2.728, 3.004, 9.251], [4.269, 9.659, 11.684], [4.707, 2.285, 11.704], [9.29, 6.03, 7.502], [9.034, 8.709, 5.793], [0.013, 8.662, 5.143], [8.076, 6.075, 6.42], [2.578, 8.879, 5.483], [1.52, 6.485, 5.394], [8.101, 0.973, 5.896], [5.884, 1.019, 11.374], [2.75, 9.339, 11.138], [9.182, 6.488, 13.612], [2.408, 7.114, 16.431], [3.565, 8.89, 7.912], [4.25, 2.17, 6.0], [4.151, 2.03, 13.165], [8.442, 2.13, 12.094], [6.63, 6.076, 21.95], [10.251, 5.762, 19.993], [3.918, 6.313, 22.05], [0.372, 7.875, 16.304], [4.755, 7.757, 17.963], [7.001, 9.23, 17.66], [2.652, 4.258, 12.513], [4.034, 2.41, 22.09], [7.942, 0.961, 22.092], [5.37, 7.206, 15.08], [8.959, 3.826, 17.948], [8.965, 9.733, 18.153], [6.166, 2.35, 16.069], [6.699, 8.003, 21.264], [1.136, 4.269, 20.481], [4.996, 8.025, 22.483], [10.215, 4.193, 22.069], [6.163, 9.781, 14.942], [7.996, 7.446, 14.136], [2.492, 3.494, 16.951], [3.249, 2.236, 15.614], [4.761, 0.965, 15.278], [8.066, 2.006, 19.739], [10.361, 5.918, 16.784], [9.292, 9.783, 21.885], [3.103, 10.274, 19.788], [3.4, 6.4, 18.337], [2.034, 7.56, 19.061], [10.279, 2.218, 17.941], [7.758, 8.761, 22.657], [8.045, 6.886, 20.119], [8.908, 5.812, 21.644], [5.425, 2.659, 20.657], [5.127, 9.64, 18.275], [2.448, 2.819, 21.008], [4.628, 6.1, 20.235], [7.542, 6.484, 16.951], [2.064, 5.725, 21.487], [2.712, 0.702, 22.249], [8.217, 9.716, 20.175], [6.12, 4.581, 20.502], [9.878, 7.956, 18.209], [3.378, 7.251, 13.492], [2.14, 4.676, 18.707], [9.991, 7.472, 22.13], [3.907, 9.639, 21.719], [3.515, 6.153, 15.184], [4.931, 8.696, 13.617], [4.365, 4.36, 22.564], [5.226, 0.72, 22.21], [7.753, 4.0, 21.548], [8.703, 1.17, 17.182], [9.052, 9.033, 16.068], [8.974, 5.933, 18.187], [6.505, 4.292, 18.645], [9.119, 2.504, 21.427], [2.12, 4.645, 15.083], [-0.06, 1.055, 22.037], [1.589, 9.111, 12.198], [7.157, 2.526, 17.818], [6.562, 0.82, 20.584], [7.129, 8.124, 15.855], [1.949, 1.966, 18.24], [2.611, 8.053, 21.945], [1.421, 0.923, 20.516], [3.726, 10.056, 14.257], [1.027, 7.53, 20.738], [5.532, 9.474, 20.316], [0.077, 2.615, 19.959], [4.05, 10.561, 16.933], [0.569, 9.499, 20.853], [1.184, 9.652, 16.416], [1.574, 7.333, 12.868], [0.584, 3.07, 16.358], [2.213, 10.554, 17.755], [6.022, 1.027, 18.617], [0.08, 4.636, 15.328], [1.458, 10.112, 14.251], [8.651, 9.395, 12.879], [0.118, 7.192, 14.209], [6.431, 4.726, 15.963], [2.488, 2.95, 13.915], [0.134, 10.807, 18.759], [9.169, 4.981, 14.088], [9.491, 0.526, 14.95], [4.052, 4.998, 16.855]]}, "run_times": ["melt and quench of 2 cells with the learned potential PET-MAD, 64 runs (158 atoms): 2,712 to 5,168 s each on 4 vCPUs (AMD EPYC, Intel Xeon).", "r²SCAN relaxation, 124 runs (158 atoms): 103 to 993 s each on 16 vCPUs (AMD EPYC, Intel Xeon).", "HSE06 single point, 3 runs (158 atoms): 887 to 1,082 s each on 16 vCPUs (Intel Xeon)."]}